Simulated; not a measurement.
{"formula": "Ba2PtBiN", "space_group": "P4/mmm", "property": "Bader charges", "method": {"name": "r²SCAN+rVV10, with Bader's analysis of the density", "program": "our DFT code", "known_error": "In our tests on over 100 crystals, our DFT code's and VASP's mean charges of an element differed by 0.01 e in the median, and by about 0.3 e at most, in perchlorates, where our DFT code's match a calculation with all the electrons."}, "notes": ["A Bader charge is not an oxidation state: in a salt it's usually smaller, and in an alloy it also counts how the atoms share the space.", "Our own script averages the atoms' charges, and gives any maximum of the density on a bond between two like atoms of a non-metal or metalloid to those atoms.", "Electrons between the atoms, as in an electride, count as an atom's unless the density has a maximum there.", "The values leave out spin–orbit coupling."], "values": {"mean_charges_e": {"Ba": 1.31, "Pt": -0.12, "Bi": -1.31, "N": -1.18}, "mean_basin_volumes_Å3": {"Ba": 26.9, "Pt": 27.9, "Bi": 44.3, "N": 13.7}}, "structure": {"cell": {"a": 6.078, "c": 3.779}, "sites": [["Ba", "2e", 0, 0.5, 0.5], ["Pt", "1a", 0, 0, 0], ["Bi", "1c", 0.5, 0.5, 0], ["N", "1b", 0, 0, 0.5]], "relaxed_in": "r²SCAN+rVV10", "starting_structure": "a calculated one from the Alexandria database"}, "ground_state": {"method": "r²SCAN+rVV10", "program": "our DFT code", "energy_above_hull_meV_per_atom": 47, "magnetic_order": "none"}, "run_times": {"this_property": ["Our DFT code, r²SCAN+rVV10 single point with Bader charges (5 atoms, 576 k-points): 15 s on 4 vCPUs (AMD EPYC)."]}}